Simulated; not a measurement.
{"formula": "Mg5Ag4Ga", "space_group": "P4/mmm", "property": "electric field gradients and quadrupole couplings", "method": {"name": "r²SCAN", "program": "dft", "known_error": "In our tests on 74 crystals, 83 quadrupole couplings of various elements lay typically 10% from the measured ones, and within 25% four times in five, though small ones can be far off."}, "notes": ["The gradients are for atoms at rest. Vzz is the tensor's principal value of largest size. A coupling is the size of eQVzz/h, for the isotope's tabulated quadrupole moment Q (Stone, IAEA, INDC(NDS)-0833, 2021). A site's number counts its element's sites in the structure's order."], "caution": "Some of these results are doubtful; see the notes after them.", "structure": {"cell": {"a": 3.325, "c": 16.396}, "sites": [["Mg", "1a", 0, 0, 0], ["Mg", "2g", 0, 0, 0.1992], ["Mg", "2g", 0, 0, 0.3985], ["Ag", "2h", 0.5, 0.5, 0.0997], ["Ag", "2h", 0.5, 0.5, 0.2993], ["Ga", "1d", 0.5, 0.5, 0.5]], "relaxed_in": "r²SCAN", "starting_structure": "a calculated one from the Alexandria database"}, "values": {"sites": {"Mg1": {"Vzz_1e21_V_per_m2": -0.02}, "Mg2": {"Vzz_1e21_V_per_m2": 0.02}, "Mg3": {"Vzz_1e21_V_per_m2": -0.21, "asymmetry": 0.0, "isotope": "25Mg", "quadrupole_coupling_size_MHz": 1.0, "highest_NQR_line_MHz": 0.301}, "Ag1": {"Vzz_1e21_V_per_m2": null}, "Ag2": {"Vzz_1e21_V_per_m2": 0.62, "asymmetry": 0.0}, "Ga": {"Vzz_1e21_V_per_m2": -1.43, "asymmetry": 0.0, "Vzz_axis": "along c", "isotope": "69Ga", "quadrupole_coupling_size_MHz": 5.93, "highest_NQR_line_MHz": 2.96}}}, "ground_state": {"method": "r²SCAN", "program": "dft", "energy_above_hull_meV_per_atom": 10, "magnetic_order": "none"}, "notes_on_the_results": {"notes": ["In 10²¹ V/m², Vzz comes out as −0.14 (asymmetry 0.00) at Ag1. That isn't given as a value, since it changes much with the k-points.", "By Löwdin's projections, Ga's p orbital along the axis of Vzz holds 1.20 electrons, and the two across it 0.95 each on average. These counts move charge from anions to cations, so they compare only between sites with like neighbours, and to about 0.03 electron. In our tests such counts followed large changes of a gradient, but not always those of about 10%.", "At Mg1, Mg2, Mg3 and Ag2, a coarser mesh of k-points may change the gradient by up to a quarter, or by 0.04 × 10²¹ V/m² where it is small.", "At Mg1 the asymmetry comes out as 0.00, and 25Mg's coupling and highest NQR line as 0.083 and 0.025 MHz. Only Vzz is given as a value, and it shows only that the gradient is near zero, since in a metal so small a one may be mostly the k-mesh's noise.", "At Mg2 the asymmetry comes out as 0.00, and 25Mg's coupling and highest NQR line as 0.085 and 0.025 MHz. Only Vzz is given as a value, and it shows only that the gradient is near zero, since in a metal so small a one may be mostly the k-mesh's noise."]}, "run_times": {"this_property": ["r²SCAN single point with electric field gradients (10 atoms, 2,166 k-points): 13 s on 16 vCPUs (AMD EPYC).", "r²SCAN single point with electric field gradients (10 atoms, 1,024 k-points): 29 s on 4 vCPUs (AMD EPYC).", "r²SCAN single point (10 atoms, 484 k-points): 23 s on 4 vCPUs (AMD EPYC).", "Together these used 6.9 vCPU-minutes."]}}